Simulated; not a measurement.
{"formula": "V3PdPt4", "space_group": "Pmmm", "property": "plasma frequency and Fermi velocity", "method": {"name": "r²SCAN", "program": "The DFT code and BoltzTraP2 26.3.1", "known_error": "In our tests on 28 metals, its plasma frequencies missed the measured ones by 13% in the median and were mostly too high, most of all in the magnets Fe and FeSn, at 1.7 and 2.6 times the measured."}, "notes": ["BoltzTraP2 interpolated the bands from 1024 irreducible k-points. The sums over the Fermi surface are at 300 K, without spin–orbit coupling. The plasma frequency is Drude's, unscreened. All electrons are taken to have one mean free path λ, which isn't calculated. Correlations that make electrons heavier are left out.", "These are the figures of the magnetic order that is given, and can change much with that order.", "The remaining notes are on the crystal's structure and ground state.", "r²SCAN can give a metal moments that are too large, or that the real one lacks, and can choose the wrong order.", "r²SCAN's large moments on V made several metals' volumes over 5% too large in our tests."], "caution": "The crystal's structure or ground state is in some doubt; see the notes after the results.", "structure": {"cell": {"a": 3.877, "b": 3.867, "c": 7.749}, "sites": [["V", "1a", 0, 0, 0], ["V", "2s", 0.5, 0, 0.2475], ["Pd", "1c", 0, 0, 0.5], ["Pt", "1f", 0.5, 0.5, 0], ["Pt", "1h", 0.5, 0.5, 0.5], ["Pt", "2r", 0, 0.5, 0.245]], "relaxed_in": "r²SCAN", "starting_structure": "a calculated one from the Alexandria database"}, "values": {"plasma_frequency_eV": 2.88, "rms_fermi_velocity_1e5_m_per_s": 2.58, "resistivity_times_mean_free_path_1e-16_ohm_m2": 17.2, "lowest_plasma_frequency_eV": 2.53, "highest_plasma_frequency_eV": 3.08, "resistivity_times_mean_free_path_along_best_axis_1e-16_ohm_m2": 15.0, "resistivity_times_mean_free_path_along_worst_axis_1e-16_ohm_m2": 21.4}, "ground_state": {"method": "r²SCAN", "program": "dft", "energy_above_hull_meV_per_atom": 40, "magnetic_order": "antiferromagnetic"}, "notes_on_the_results": {"notes": ["The plasma frequency is 3.08 eV along a, 3.00 along b and 2.53 along c, with a root mean square of 2.88. On their own k-mesh, these sums have 0.69 states per eV and atom at the Fermi level.", "The resistivity times λ is 15.0 × 10⁻¹⁶ Ω m² along a, 16.3 along b and 21.4 along c, with a harmonic mean of 17.2.", "The remaining notes are on the crystal's structure and ground state.", "In its magnetic order, a distortion shifts atoms by up to 0.02 Å, which is averaged out in the structure that is given."]}, "run_times": {"this_property": ["r²SCAN single point with band energies, 10 runs (16 atoms, 400 k-points, spin-polarised): from 50 s (bands at 62 k-points) to 2.5 min (bands at 320 k-points) on 16 vCPUs (AMD EPYC), summing to 19 min.", "BoltzTraP2, band interpolation and Boltzmann transport, 4 runs (16 atoms, 28 bands): from 6 s (62 irreducible k-points) to 14 s (1,024 irreducible k-points) on 4 vCPUs (AMD EPYC), summing to 35 s.", "Together these used 5.1 vCPU-hours."]}}